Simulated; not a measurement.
{"formula": "NiGaCrO4", "space_group": "Imma", "property": "band gap", "method": {"name": "HSE06, without phonons or spin–orbit coupling", "program": "dft", "known_error": "In our tests on 44 magnetic insulators of 3d metals, HSE06 missed the measured gap, mostly an edge of absorption, by 0.7 eV on average, and was usually too wide."}, "notes": ["Whether the gap is direct is judged in the zone of the magnetic cell, which is twice as large as the crystal's primitive cell and folds its bands.", "Excitations within a partly filled d shell can absorb light far below this gap.", "The remaining notes are on the crystal's structure and ground state.", "r²SCAN+U can choose the wrong magnetic order, or give one to a crystal that really has none."], "caution": "The crystal's structure or ground state is in some doubt; see the notes after the results.", "values": {"band_gap_eV": 3.93, "gap_type": "indirect", "least_direct_gap_eV": 3.98, "sizes_of_the_largest_moments_within_atomic_spheres_μB": {"Cr": 2.46, "Ni": 1.7}}, "structure": {"cell": {"a": 5.81, "b": 5.868, "c": 8.302}, "sites": [["Ni", "4c", 0.25, 0.25, 0.25], ["Ga", "4e", 0, 0.25, 0.6323], ["Cr", "4a", 0, 0, 0], ["O", "8h", 0, 0.0069, 0.2386], ["O", "8i", 0.2362, 0.25, -0.0003]], "relaxed_in": "r²SCAN+U (U = 2.4 eV on Ni and 1 eV on Cr)", "starting_structure": "a calculated one from the Alexandria database"}, "ground_state": {"method": "r²SCAN+U", "program": "dft", "energy_above_hull_meV_per_atom": 5, "band_gap_eV": 2.61, "magnetic_order": "antiferromagnetic"}, "notes_on_the_results": {"notes": ["The remaining notes are on the crystal's structure and ground state.", "The crystal lies 5 meV per atom above another structure of this formula, one from OQMD in space group P4_122."]}, "run_times": {"this_property": ["HSE06 single point with band energies (28 atoms, 24 k-points, bands at 4 k-points, spin-polarised): 49 s on 16 vCPUs (AMD EPYC)."]}}